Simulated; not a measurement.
{"formula": "Pd4Zn3", "space_group": "R-3", "property": "relaxed structure and formation energy", "method": {"name": "r²SCAN", "program": "dft", "known_error": "On alloys and other crystals with few anions or none in our tests, it missed measured formation enthalpies by 0.05 eV per atom and volumes by 1.5% on average. Its competing phases and elements may have used any of our builds. Put on one zero, their energies agreed within 0.13 meV per atom in nine of ten, but about one magnetic run in fifty ended in another state."}, "notes": ["A learned potential took the relaxation's first steps, and DFT finished it. No distortion of lower symmetry was looked for, except any that an order of spins or orbitals brings, so the crystal may be unstable against one.", "The hull is built from a list of measured and predicted phases of these elements, in the same method. Most of those were relaxed by a learned potential and then loosely by DFT, which in a few left the potential's cell as it was.", "In our tests the cohesive energies of 22 transition metals missed by 0.4 eV per atom on average, and a compound carries its elements' errors in proportion.", "The states at the Fermi level are averaged over about 0.1 eV.", "A label such as Pd1 counts that element's sites, in the structure's order.", "The formation energy is relative to fcc Pd (ferromagnetic in r²SCAN, unlike the real metal; the moments lower that metal by about 10 meV per Pd atom) and hcp Zn.", "Our list of phases has no other structure of this formula, so none was compared."], "caution": "Some of these results are doubtful; see the notes after them.", "structure": {"cell": {"a": 11.355, "c": 5.304}, "sites": [["Pd", "3a", 0, 0, 0], ["Pd", "3b", 0, 0, 0.5], ["Pd", "18f", 0.0498, 0.2473, 0.1726], ["Zn", "18f", 0.0476, 0.2316, 0.6798]], "relaxed_in": "r²SCAN", "before_relaxation": {"source": "a calculated one from the Alexandria database", "space_group": "R-3", "cell": {"a": 11.499, "c": 5.36}, "sites": [["Pd", "3a", 0, 0, 0], ["Pd", "3b", 0, 0, 0.5], ["Pd", "18f", 0.0498, 0.2473, 0.1735], ["Zn", "18f", 0.0476, 0.2315, 0.6805]]}}, "values": {"formation_energy_eV_per_atom": -0.535, "energy_above_hull_meV_per_atom": 13, "cohesive_energy_eV_per_atom": 3.51, "band_gap_eV": 0.0, "states_at_fermi_level_per_eV_per_atom": 0.39, "unenhanced_sommerfeld_coefficient_mJ_per_K2_per_mol_of_atoms": 0.93, "density_g_per_cm3": 10.46, "volume_Å3_per_atom": 14.1, "magnetic_order": "none", "dimensions_of_bonding": 3, "is_polar": false, "nearest_neighbours_Å": {"Pd–Zn": 2.59, "Pd–Pd": 2.65}, "neighbours": {"Pd1": "8 Pd (2 at 2.65 and 6 at 2.73 Å) and 6 Zn at 2.94 Å", "Pd2": "6 Zn at 2.59 Å and 2 Pd at 2.65 Å", "Pd3": "7 Zn at 2.60 to 2.69 Å and 4 Pd (1 at 2.73 and 3 at 2.93 Å)", "Zn": "9 Pd at 2.59 to 2.94 Å and 5 Zn (1 at 3.01, 2 at 3.07 and 2 at 3.14 Å)"}, "lowest_mixture_of_other_formulas": [{"formula": "Pd5Zn3", "space_group": "Pbam", "share_of_atoms": 0.571, "formation_energy_eV_per_atom": -0.512, "structure_is_by_analogy": true}, {"formula": "PdZn", "space_group": "P4/mmm", "share_of_atoms": 0.429, "formation_energy_eV_per_atom": -0.596, "structure_is_from": "the Materials Project"}], "energy_above_that_mixture_meV_per_atom": 13}, "notes_on_the_results": {"notes": ["In a separate calculation of its elastic constants at 0 K, a strain lowered the structure's energy, so it came out mechanically unstable. These values are for it undistorted.", "The relaxed crystal is itself among the listed phases, one from Alexandria.", "No lower state came from starting with parallel spins."]}, "run_times": {"relaxation_and_ground_state": ["The learned potential PET-MAD, first guess at the structure, which DFT may not use (14 atoms): 15 s on 4 vCPUs (AMD EPYC).", "r²SCAN single point, 5 runs (14 atoms): from 9 s (54 k-points, spin-polarised) to 25 s (490 k-points) on 4 vCPUs (Intel Xeon 6975P-C), summing to 89 s.", "r²SCAN relaxation (14 atoms, 224 k-points, 7 steps): 38 s on 4 vCPUs (AMD EPYC).", "r²SCAN single point with band energies (14 atoms, 256 k-points, bands at 192 k-points): 34 s on 4 vCPUs (AMD EPYC 9R45).", "Together these used 12 vCPU-minutes."]}}